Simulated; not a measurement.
{"formula": "Na5SrBr7", "space_group": "Cmcm", "property": "orbital make-up of the electronic states", "method": {"name": "r²SCAN+rVV10, with Löwdin's projections of the states", "program": "our DFT code", "known_error": "In our tests on 61 crystals, our DFT code and VASP agreed within 0.05 eV on a centre and 1 point on a share nine times in ten, but another choice of orbitals often changes a share by 10 to 60% of itself, and typically moves a centre by 0.1 eV, or by 0.3 for an early metal's d and 0.7 for a metal's p."}, "notes": ["Our DFT code projects the states on free atoms' orbitals, made orthogonal by Löwdin's method, and our own script averages over energy, so counts and shares are approximate.", "A shell's centre is the mean energy of the middle 80% of its filled states, over all its element's atoms, and its marks are the means around their 10% and 90% points. Its count includes its share of the bonds, so a formally empty shell has one too.", "Energies are from the valence-band top, and states are counted down to −17 eV. A shell may have gaps between its marks, so its centre is a mean and needn't be a level. Weight in a distant band can pull a mark far out, and the centre too.", "The shares of the highest filled and the lowest empty state are means over any states that are degenerate with them. Those within 0.3 eV can differ, since a flatter band nearby can outweigh that state.", "The empty d shell of Sr is projected on for the shares, and not for the counts.", "The d shell of Sr is wide enough to take in part of the neighbours' states, so its weight in the filled states can be too high.", "These states are calculated without spin–orbit coupling, which would split Br 4p.", "The remaining notes are on the crystal's structure and ground state.", "The gap of a halide in r²SCAN+rVV10 is typically 25 to 35% too narrow, by our tests."], "caution": "Some of these results are doubtful; see the notes after them.", "structure": {"cell": {"a": 4.184, "b": 13.714, "c": 24.598}, "sites": [["Na", "4a", 0, 0, 0], ["Na", "8f", 0, 0.2764, 0.0711], ["Na", "8f", 0, 0.4575, 0.6432], ["Sr", "4c", 0, 0.7955, 0.25], ["Br", "4c", 0, 0.4557, 0.25], ["Br", "8f", 0, 0.0932, 0.6117], ["Br", "8f", 0, 0.1868, 0.1765], ["Br", "8f", 0, 0.3643, 0.5362]], "relaxed_in": "r²SCAN+rVV10", "starting_structure": "a calculated one from the Alexandria database"}, "values": {"filled_shells": {"Br 4p": {"electrons_per_atom": 5.8, "centre_eV": -1.08, "lower_mark_eV": -2.0, "upper_mark_eV": -0.3}}, "shares_within_0.3_eV_of_the_valence_band_top_percent": {"Br 4p": 99, "the rest": 1}, "shares_within_0.3_eV_of_the_conduction_band_bottom_percent": {"Sr 4d": 35, "Br 4p": 3, "the rest": 61}, "shares_of_the_highest_filled_state_percent": {"Br 4p": 99}, "shares_of_the_lowest_empty_state_percent": {"Sr 4d": 2, "the rest": 98}}, "ground_state": {"method": "r²SCAN+rVV10", "program": "our DFT code", "energy_above_hull_meV_per_atom": 9, "magnetic_order": "none"}, "notes_on_the_results": {"notes": ["The rest of the states lies in shells that aren't named, such as most elements' outer s, or in no orbital, as between the atoms. At the conduction-band bottom it is so large that the named shells are a poor description. Most metals' empty p shells aren't projected on, so their neighbours' counts and shares take in part of that weight.", "The remaining notes are on the crystal's structure and ground state.", "The crystal's relaxation began in space group C2/m with 26 atoms in the primitive cell, and ended within 0.03 Å of the higher symmetry of space group Cmcm."]}, "run_times": {"this_property": ["Our DFT code, r²SCAN+rVV10 single point with density of states, 2 runs (26 atoms, 108 k-points, 588-point k-mesh for the density of states): 2.1 to 2.8 min each on 16 vCPUs (Intel Xeon).", "Of these, the runs added for the analysis of the shells (methods run: r²SCAN+rVV10) used 45 vCPU-minutes.", "Of these, the runs added for the analysis of the band edges (methods run: r²SCAN+rVV10) used 34 vCPU-minutes.", "A calculation may also rest on runs that weren't added for it."]}}